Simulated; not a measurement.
{"material": "Zn0.67Mg0.33O with S on 2.08% of the anion sites, stress-free", "series": ["Zn0.67Mg0.33O with n S on anion sites, in a cell of 48 formula units, stress-free: the number n changes"], "method": "Plane-wave PAW DFT in our DFT code, with static nuclei, in a neutral periodic cell of 48 formula units, Zn32Mg16O47S. Structures were searched with the learned potential PET-MAD, which also proposed the steps, and relaxed on r²SCAN+rVV10's forces at the k-point (¼, ¼, ¼). Values in r²SCAN, PBEsol and LDA are each relaxed again in that functional, on its own lattice, and HSE06's are single points on the r²SCAN+rVV10 structures. Energies, gaps and charges are taken on four k-points that include Γ, after a search for lower electronic states, which also tries spin in the main method, and in the others if the gap is narrow. A gap is between the last filled and the first empty level there, a defect's included. The smooth cutoff is centred at 570 eV, or 510 eV in HSE06. The cell's size and c/a are free, and it keeps its hexagonal shape. The cations are in one fixed quasi-random arrangement. Coordinations are Hoppe's effective ones, with their weighted bond lengths. The dopants' and vacancies' sites aren't searched again in the reversed state, so it can differ in energy. Uniform reversal is a climbing elastic band on which the columns of atoms along c are held in step. The atoms are otherwise free. A barrier is its top over the starting state. That top wasn't tested for a second unstable direction, so a lower way may lie beside it. The polarisation is half the charge that a reversal moves along c, by Berry phases. Those phases, and the images' and the reversed state's energies, are at (¼, ¼, ¼). The steepest slope is the field along c at which the band's own path would run downhill throughout. Nothing is relaxed in a field, so it only estimates the intrinsic coercive field. Real films switch by nuclei and moving walls, at lower fields. The free path holds no atoms, and its barrier depends on the cell's size. It was searched with PET-MAD, on which its way between the saddles rests. The other methods have only the saddle that is highest in the main one.", "known_errors": ["The checks against measurements give mean differences, for r²SCAN+rVV10 unless another method is named. Our marks were set beforehand. A value's is in brackets, and changes between compositions or stresses have to be within 50% of their size, with 80% going the right way.", "The polarisation, against the remanent one of AlScN, AlBN, AlYN, AlGdN, GaScN and ZnMgO films: 7% off on 15 values (mark 10%); the changes are 37% off; 6 of 6 go the right way. This met our marks.", "The steepest slope of a uniform reversal's energy against its polarisation, in stress-free cells, against alloy films' coercive fields: 4.0 times as large on 9 values (mark 50%). This missed our marks. In clamped AlScN it's 6 times. Films switch by nuclei and moving walls.", "That slope's relative changes, against those of coercive fields: the changes are 39% off; 12 of 14 go the right way. This met our marks.", "Barriers have no measured values. Other dopants weren't checked, nor the effects of vacancies.", "VASP's r²SCAN+rVV10 differs by 1% on 6 barriers (of 228 meV per formula unit on average).", "In undoped crystals, on 24 barriers (of 409 meV per formula unit on average), the differences from the RPA are 3% for r²SCAN+rVV10, 4% for r²SCAN, 8% for PBEsol, 4% for LDA and 2% for HSE06.", "The free path is searched twice, the second time harder, and the lower sound one is kept. ", "Our DFT code warns that the Berry phases' mesh is coarse, but 2×2×4 k-points changed 7 polarisations by 0.2% at most.", "Another quasi-random arrangement of the dopants changed 12 uniform barriers by 4% on average, and 19 meV per formula unit at most."], "starting_state": {"r²SCAN+rVV10": {"a_A": 3.25, "c_A": 5.174, "c_over_a": 1.592, "mean_u": 0.3833, "least_and_most_buckling_of_a_column_A": [0.45, 0.62], "volume_per_cation_site_A3": 23.67, "by_element": {"Zn": {"coordination": 3.9, "bond_A": 1.976, "bader_charge_e": 1.27}, "Mg": {"coordination": 4.0, "bond_A": 1.965, "bader_charge_e": 1.74}, "O": {"coordination": 4.0, "bond_A": 1.97, "bader_charge_e": -1.43}, "S": {"coordination": 4.0, "bond_A": 2.25, "bader_charge_e": -1.04}}}, "gap_eV": {"r²SCAN+rVV10": 1.98, "HSE06": 3.18}}, "uniform_reversal": {"by the layered hexagonal structure": {"motion": "Each buckled layer flattens, and buckles the other way.", "barrier_meV_per_formula_unit": {"r²SCAN+rVV10": 61.8, "r²SCAN": 71.1, "PBEsol": 70.7, "LDA": 67.9, "HSE06": 81.6}, "polarisation_uC_per_cm2": {"r²SCAN+rVV10": 81.2, "r²SCAN": 81.0, "PBEsol": 81.3, "LDA": 83.5}, "steepest_slope_as_a_field_there_and_back_MV_per_cm": {"r²SCAN+rVV10": [12.4, 11.4], "r²SCAN": [13.6, 12.8], "PBEsol": [12.8, 11.9], "LDA": [13.2, 12.0]}, "reversed_state's_energy_meV_per_formula_unit": {"r²SCAN+rVV10": 7.5, "r²SCAN": 7.5, "PBEsol": 8.2, "LDA": 8.5}, "r²SCAN+rVV10": {"anions'_mean_travel_against_the_cations_A": 1.201, "effective_charge_of_an_anion_over_that_travel_e": -2.0, "images": {"charge_switched_uC_per_cm2": [0.0, 6.4, 14.2, 25.2, 39.8, 59.0, 81.2, 106.1, 124.6, 137.9, 147.9, 155.9, 162.4], "energy_meV_per_formula_unit": [0.0, 5.8, 19.6, 38.1, 54.4, 61.3, 59.0, 61.9, 55.7, 41.7, 25.9, 12.9, 7.5], "largest_force_left_eV_per_A": 0.04}}, "top": {"r²SCAN+rVV10": {"a_A": 3.418, "c_A": 4.493, "c_over_a": 1.315, "mean_u": 0.5313, "least_and_most_buckling_of_a_column_A": [-0.15, -0.06], "volume_per_cation_site_A3": 22.73, "by_element": {"Zn": {"coordination": 4.1, "bond_A": 2.009, "bader_charge_e": 1.29}, "Mg": {"coordination": 4.5, "bond_A": 2.018, "bader_charge_e": 1.74}, "O": {"coordination": 4.3, "bond_A": 2.011, "bader_charge_e": -1.45}, "S": {"coordination": 4.7, "bond_A": 2.281, "bader_charge_e": -1.11}}}, "gap_eV": {"r²SCAN+rVV10": 2.07, "HSE06": 3.21}}}}, "lowest_free_path_found": {"search": "PET-MAD relaxed 10 paths, towards 1 reversed state. The one that was kept, by its r²SCAN+rVV10 top, began as the route by the layered hexagonal structure, taken as a moving front. It has 2 high summits in PET-MAD, of which r²SCAN+rVV10 refined 1.", "barrier_meV_per_formula_unit": {"r²SCAN+rVV10": 61.0, "r²SCAN": 70.4, "PBEsol": 70.2, "LDA": 67.0, "HSE06": 81.2}, "note": "Its columns are in step at its top, as at a saddle of uniform reversal, though a single atom can lead the motion there.", "r²SCAN+rVV10": {"barrier_eV_per_cell": 2.93, "columns_at_the_top": {"under a fifth of the way": 0, "on their way": 24, "over four fifths of the way": 0}}, "top": {"r²SCAN+rVV10": {"a_A": 3.422, "c_A": 4.478, "c_over_a": 1.309, "mean_u": 0.5286, "least_and_most_buckling_of_a_column_A": [-0.17, 0.01], "volume_per_cation_site_A3": 22.71, "by_element": {"Zn": {"coordination": 4.2, "bond_A": 2.013, "bader_charge_e": 1.29}, "Mg": {"coordination": 4.5, "bond_A": 2.02, "bader_charge_e": 1.74}, "O": {"coordination": 4.3, "bond_A": 2.013, "bader_charge_e": -1.45}, "S": {"coordination": 4.7, "bond_A": 2.285, "bader_charge_e": -1.1}}}, "gap_eV": {"r²SCAN+rVV10": 2.05, "HSE06": 3.21}}}, "changes": {"from": "ZnO with Mg on 33.3% of the cation sites, stress-free", "the barrier to uniform reversal by the layered hexagonal structure, in meV per formula unit": {"r²SCAN+rVV10": 10.6, "r²SCAN": 11.3, "PBEsol": 11.4, "LDA": 11.5, "HSE06": 11.6, "methods_agree_on_the_sign": "yes"}, "the barrier on the lowest free path found, in meV per formula unit": {"r²SCAN+rVV10": 9.9, "r²SCAN": 10.6, "PBEsol": 10.9, "LDA": 10.7, "HSE06": 11.2, "methods_agree_on_the_sign": "yes"}, "the polarisation that reverses by the layered hexagonal structure, in μC/cm²": {"r²SCAN+rVV10": -1.3, "r²SCAN": -1.2, "PBEsol": -1.3, "LDA": -1.4, "methods_agree_on_the_sign": "yes"}}, "r²SCAN+rVV10_structure_at_the_top_by_the_layered_hexagonal_structure": {"cell_A": [[10.254, 0.0, 0.0], [0.0, 11.84, 0.0], [0.0, 0.0, 8.987]], "fractional_positions": {"Zn": "0.0004 0.0007 0.9603; 0.1680 0.2520 0.9652; 0.0001 0.1655 0.2085; 0.0005 0.0007 0.4661; 0.1690 0.2439 0.4604; 0.9995 0.1692 0.7169; 0.1847 0.4046 0.6996; 0.0009 0.6714 0.2185; 0.1662 0.9192 0.2132; 0.9997 0.5007 0.4515; 0.9973 0.6882 0.7053; 0.1673 0.9207 0.7113; 0.3331 0.1652 0.2052; 0.4980 0.4202 0.2041; 0.4985 0.2514 0.4567; 0.3296 0.4992 0.9578; 0.5026 0.7479 0.9607; 0.4990 0.9130 0.2108; 0.4978 0.7502 0.4641; 0.5021 0.9138 0.7142; 0.8303 0.2515 0.9639; 0.6670 0.1661 0.2121; 0.6650 0.9983 0.4568; 0.8326 0.2435 0.4614; 0.6602 0.1632 0.7124; 0.8128 0.4063 0.7004; 0.6702 0.5015 0.9656; 0.8356 0.9195 0.2101; 0.6612 0.4991 0.4595; 0.8312 0.7540 0.4543; 0.6701 0.6673 0.7086; 0.8307 0.9208 0.7157", "Mg": "0.1734 0.4136 0.2266; 0.0000 0.4999 0.9927; 0.1633 0.7519 0.9666; 0.1689 0.7541 0.4583; 0.3332 0.9973 0.9620; 0.5018 0.2503 0.9683; 0.3355 0.0011 0.4635; 0.3381 0.1649 0.7197; 0.5019 0.4145 0.7207; 0.3356 0.6661 0.2085; 0.3389 0.5012 0.4664; 0.3323 0.6675 0.7158; 0.6669 0.9996 0.9690; 0.8277 0.4127 0.2252; 0.8341 0.7508 0.9722; 0.6637 0.6667 0.2168", "O": "0.0004 0.0009 0.2323; 0.1677 0.2444 0.2273; 0.0009 0.1668 0.4842; 0.1727 0.4125 0.4599; 0.9996 0.0009 0.7259; 0.1706 0.2456 0.7303; 0.9994 0.1683 0.9730; 0.1704 0.4160 0.9978; 0.0002 0.4987 0.2300; 0.1724 0.7522 0.2270; 0.9993 0.6743 0.4659; 0.1685 0.9192 0.4766; 0.1676 0.7552 0.7303; 0.0003 0.6684 0.9900; 0.1660 0.9183 0.9801; 0.3353 0.0008 0.2296; 0.4979 0.2524 0.2171; 0.3372 0.1662 0.4877; 0.5011 0.4135 0.4902; 0.3358 0.9981 0.7286; 0.5013 0.2497 0.7402; 0.3345 0.1641 0.9698; 0.4988 0.4190 0.9671; 0.3378 0.5028 0.2385; 0.4981 0.7492 0.2303; 0.3313 0.6680 0.4832; 0.5008 0.9164 0.4789; 0.3363 0.4999 0.7182; 0.5021 0.7471 0.7264; 0.3315 0.6662 0.9733; 0.4991 0.9142 0.9780; 0.6652 0.9985 0.2199; 0.8344 0.2448 0.2311; 0.6623 0.1640 0.4746; 0.8276 0.4127 0.4604; 0.6645 0.9996 0.7383; 0.8269 0.2456 0.7261; 0.6670 0.1661 0.9820; 0.8310 0.4149 0.9969; 0.6621 0.5003 0.2288; 0.8296 0.7530 0.2202; 0.6678 0.6671 0.4701; 0.8314 0.9184 0.4798; 0.6642 0.5025 0.7284; 0.8294 0.7554 0.7384; 0.6671 0.6666 0.9872; 0.8352 0.9186 0.9783", "S": "0.9996 0.4998 0.7269"}}, "run_times": ["one route's r²SCAN+rVV10 relaxations and elastic bands in our DFT code, with starts and steps from PET-MAD (96 atoms): 555 s on 8 vCPUs (AMD EPYC 9755).", "a search for paths with PET-MAD, and its r²SCAN+rVV10 saddles in our DFT code, 2 runs (96 atoms): 2,213 to 4,647 s each on 16 vCPUs (AMD EPYC 9755, Intel Xeon Platinum 8488C).", "r²SCAN+rVV10 single points in our DFT code, with a search for lower electronic states and Bader charges (96 atoms): 569 s on 8 vCPUs (AMD EPYC 9755).", "the phases, bands and saddle relaxed again in r²SCAN, in our DFT code, with steps from PET-MAD (96 atoms): 536 s on 8 vCPUs (AMD EPYC 9755).", "r²SCAN single points in our DFT code, with a search for lower electronic states (96 atoms): 200 s on 8 vCPUs (AMD EPYC 9755).", "the phases, bands and saddle relaxed again in PBEsol, in our DFT code, with steps from PET-MAD (96 atoms): 369 s on 8 vCPUs (AMD EPYC 9755).", "PBEsol single points in our DFT code, with a search for lower electronic states (96 atoms): 148 s on 8 vCPUs (AMD EPYC 9755).", "the phases, bands and saddle relaxed again in LDA, in our DFT code, with steps from PET-MAD (96 atoms): 415 s on 8 vCPUs (AMD EPYC 9755).", "LDA single points in our DFT code, with a search for lower electronic states (96 atoms): 146 s on 8 vCPUs (AMD EPYC 9755).", "HSE06 single points in our DFT code, with a search for lower electronic states (96 atoms): 42 s on one H100.", "r²SCAN+rVV10 single points in our DFT code, with a search for lower electronic states and Berry phases (96 atoms): 274 s on 8 vCPUs (AMD EPYC 9755).", "r²SCAN single points in our DFT code, with a search for lower electronic states and Berry phases (96 atoms): 202 s on 8 vCPUs (AMD EPYC 9755).", "PBEsol single points in our DFT code, with a search for lower electronic states and Berry phases (96 atoms): 279 s on 8 vCPUs (AMD EPYC 9755).", "LDA single points in our DFT code, with a search for lower electronic states and Berry phases (96 atoms): 191 s on 8 vCPUs (AMD EPYC 9755)."]}